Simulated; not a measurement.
{"material": "amorphous SiO₂/largely crystalline HfO₂ with an oxide layer of 75% Gd and 25% Ra", "family": "dipole layers between amorphous silica and largely crystalline hafnia", "design": {"dopant": "Gd", "codopant": "Ra", "share": 25}, "added_cations_1e14_per_cm2": {"Gd": 5.44, "Ra": 1.81}, "method": "Learned potentials made this structure. NEP89 quenched the two films, and PET-MAD relaxed them, and then, with every mass set to 25 u, melted the middle of the stack at 5000 K, held it at 3200 K for 4.5 ps, cooled it to 1400 K in 9 ps and then to 100 K, and relaxed it. r²SCAN in VASP at 420 eV (PAW, Γ point, dipole correction) then relaxed it for up to 12 steps, towards 0.12 eV/Å. Atoms tagged 0 stayed where the potentials put them, and those tagged 2 moved as one body. A threshold shift is the vacuum step of a blank, which is the same stack with a layer of HfO₂, less this stack's. The learned potential is poor for open 4f shells, so it melted Y in place of Gd, and only the DFT relaxation tells the two apart. There Gd is trivalent, with its 4f electrons held in the core, so their levels are left out of the gap. Our DFT code has no PAW file of Eu, Gd or Yb with 4f in the core, so VASP calculated these cells. The undoped ones are our DFT code's.", "check_against_measurements": "This method missed its check: for six elements, differences between mean shifts were 0.32 V off, where 0.25 was allowed and predicting no change gives 0.44. That supports a large change's direction, and not its size. The other quantities are unchecked. Measured with Gd alone, in other stacks: about −0.35 V from a cap of unknown dose, though +0.11 V without the gate's silicon overlayer (Caraveo-Frescas et al., Applied Physics Letters, 2012). No measured shift was compared for Ra.", "limits": "There is no silicon channel, gate metal or fixed charge, and the layer was put at the interface by hand. The potentials have no explicit long-range electrostatics. PET-MAD's energies favour large dipoles more than r²SCAN's do, so it probably exaggerates differences between layers. The slab's free faces can set its gap. The melt's height is fixed by an assumed volume for each oxide, which the added thickness mostly repeats.", "note": "This is one small glass. Its step scatters from glass to glass by 0.6 to 1.2 V, depending on the layer, so only the mean of many is a prediction. A state's shares are of its weight inside VASP's PAW spheres, and another division would give other shares.", "zero_of_the_shifts": "The blank only adds HfO₂ to HfO₂, which should shift nothing, yet its vacuum step lies 0.26 ± 0.05 V from that of the stack with no layer, for an unknown cause. So the zero of these shifts is unsure by about that much, and those from the blank were mostly more negative than the measured ones.", "threshold_shift_of_all_cells_V": {"mean": -0.665, "standard_error": 0.073, "cells": 128, "mean_from_the_stack_with_no_layer": -0.4}, "r2SCAN": {"vacuum_step_hafnia_less_silica_eV": -0.878, "slab_gap_eV": 4.02, "highest_filled_state_shares": {"O": 0.9, "Si": 0.0, "Hf": 0.07, "Gd": 0.03, "Ra": 0.0}, "lowest_empty_state_shares": {"O": 0.17, "Si": 0.0, "Hf": 0.69, "Gd": 0.12, "Ra": 0.02}, "threshold_shift_V": 0.13, "largest_force_left_eV_per_angstrom": 0.236, "dopants": {"Gd": {"effective_coordination_number": 4.52, "oxygen_bond_angstrom": 2.243, "share_of_its_oxygens_on_Si": 0.42, "share_of_its_oxygens_on_Hf": 0.62}, "Ra": {"effective_coordination_number": 7.06, "oxygen_bond_angstrom": 2.894, "share_of_its_oxygens_on_Si": 0.12, "share_of_its_oxygens_on_Hf": 0.88}}, "Si_O_Si_bridges": 43, "oxygens_on_one_Si": 10, "O_O_bonds": 0}, "structure_from_the_learned_potentials": {"cell_angstrom": [10.5, 10.5, 29.0], "elements": "O Si Si O Si Si O O O O O O O O Si Si O Si O O Si O Si O O O O O O O O O Si Si Si Si O Si O O O O O O O O O Si Si Si O O Si O Si Si Si O O Si O Si O O O O O O O O Si O O O O Hf O Hf Hf O O Hf O O Hf O O O O O O O O O Hf O O O O Hf Hf O Hf Hf Hf O O Hf O Hf O O Hf Hf Hf O Hf O Hf Hf O Hf O O O O O O O O O O O O Hf O O Hf O O Hf Hf O O O Gd O O O Gd O Gd O O O Ra Gd O Gd O O Ra Gd", "tags": "0011110101001001111010101000011110000011100111111000010001011110000010012121122121112112222211121212122112222122222112121111111221211112222112121111111111111111111", "positions_angstrom": [[3.792, 8.636, 7.572], [7.759, 6.128, 5.839], [9.664, 1.206, 9.388], [6.182, 0.215, 10.039], [10.431, 8.79, 8.805], [2.066, 9.332, 11.012], [2.529, 9.743, 5.643], [4.176, 4.985, 9.755], [0.84, 8.974, 7.446], [9.572, 7.43, 8.78], [9.82, 1.981, 7.974], [0.315, 0.647, 5.954], [0.946, 8.688, 10.043], [5.934, 2.507, 5.548], [5.158, 8.145, 8.313], [8.438, 2.173, 11.94], [10.283, 5.897, 12.146], [3.182, 1.087, 9.031], [7.698, 6.125, 11.682], [5.305, 6.587, 7.931], [4.523, 10.416, 13.707], [7.894, 6.068, 7.45], [7.237, 7.447, 12.515], [7.062, 10.428, 5.503], [8.821, 3.755, 12.039], [6.581, 5.103, 5.391], [7.075, 1.338, 7.701], [5.059, 8.904, 5.266], [7.426, 7.683, 5.43], [5.108, 8.312, 9.948], [2.606, 8.018, 11.817], [5.893, 2.825, 9.876], [9.028, 5.23, 11.403], [0.003, 4.905, 5.978], [1.467, 10.311, 6.728], [2.9, 5.617, 5.772], [6.392, 8.9, 7.571], [5.436, 4.038, 5.856], [4.542, 3.99, 11.896], [7.135, 8.762, 11.532], [8.411, 1.75, 10.319], [0.161, 3.307, 5.825], [8.515, 2.015, 5.652], [8.281, 7.754, 13.701], [1.353, 10.29, 12.128], [0.491, 1.454, 10.31], [3.221, 2.47, 9.972], [0.679, 1.278, 11.952], [6.073, 1.448, 8.985], [7.073, 1.446, 6.082], [10.377, 5.223, 7.577], [4.625, 1.343, 8.28], [3.629, 8.592, 5.936], [9.019, 5.041, 9.784], [6.535, 8.962, 5.932], [9.963, 1.967, 6.354], [4.356, 5.309, 8.196], [2.614, 3.386, 18.116], [9.2, 5.596, 5.257], [4.478, 3.433, 10.407], [3.033, 10.308, 10.059], [5.799, 9.471, 10.969], [9.502, 10.115, 9.036], [1.372, 5.433, 5.304], [4.016, 4.548, 5.185], [2.956, 5.472, 7.397], [5.168, 4.098, 7.471], [2.117, 0.875, 7.801], [1.524, 2.411, 12.66], [3.246, 7.139, 5.364], [9.157, 5.873, 8.43], [9.656, 1.272, 12.549], [4.314, 7.328, 23.815], [6.572, 6.362, 18.908], [0.816, 10.143, 23.77], [9.712, 10.15, 19.688], [4.199, 5.472, 17.92], [0.816, 3.523, 22.28], [4.316, 8.774, 22.293], [4.647, 1.708, 16.331], [6.068, 4.938, 21.799], [2.787, 5.254, 19.528], [7.787, 2.34, 15.794], [1.918, 9.391, 17.496], [4.315, 3.522, 22.282], [9.674, 3.762, 17.514], [2.642, 7.352, 18.848], [6.068, 10.188, 21.809], [0.815, 4.888, 23.755], [7.813, 10.142, 23.77], [7.818, 4.889, 23.755], [2.566, 4.936, 21.799], [4.447, 6.136, 20.304], [9.603, 8.952, 18.092], [2.407, 2.17, 19.722], [7.813, 2.084, 23.811], [5.523, 3.896, 15.041], [7.813, 7.329, 23.814], [8.849, 1.096, 18.58], [6.064, 6.184, 23.385], [1.13, 4.152, 16.718], [4.313, 2.082, 23.813], [0.816, 8.776, 22.296], [4.483, 3.686, 16.776], [9.383, 1.592, 16.726], [2.566, 2.408, 21.998], [9.566, 7.662, 22.004], [7.815, 8.775, 22.294], [9.564, 10.188, 21.814], [4.758, 7.433, 18.775], [6.064, 7.661, 22.002], [2.565, 10.189, 21.811], [9.564, 6.183, 23.385], [9.564, 0.941, 23.394], [2.565, 6.184, 23.385], [1.076, 5.392, 18.368], [7.913, 7.818, 18.437], [0.815, 2.084, 23.81], [9.648, 4.542, 19.415], [6.065, 0.937, 23.392], [5.984, 3.432, 18.1], [2.428, 9.508, 19.451], [0.642, 5.953, 15.7], [4.109, 3.511, 20.181], [3.426, 0.756, 18.758], [4.301, 8.946, 20.081], [1.012, 0.763, 19.692], [9.564, 2.409, 22.0], [4.319, 10.14, 23.767], [0.718, 8.751, 20.187], [4.316, 4.888, 23.756], [7.83, 3.885, 20.106], [3.314, 9.9, 14.621], [0.94, 3.642, 20.178], [6.178, 1.983, 14.65], [9.566, 4.936, 21.798], [6.063, 2.409, 21.999], [7.814, 3.524, 22.281], [2.566, 7.662, 22.003], [2.769, 3.92, 15.592], [5.929, 4.664, 19.658], [2.565, 0.939, 23.393], [7.951, 9.086, 20.119], [0.815, 7.329, 23.814], [7.15, 1.996, 12.878], [3.15, 3.429, 13.492], [9.234, 10.442, 15.736], [5.98, 10.344, 14.532], [4.788, 9.782, 12.202], [2.685, 0.59, 16.373], [2.726, 5.609, 13.176], [0.641, 7.443, 17.644], [5.753, 7.073, 13.037], [0.854, 2.047, 16.349], [4.397, 1.546, 13.545], [8.011, 5.15, 15.282], [7.707, 9.118, 15.285], [8.086, 7.372, 16.494], [4.155, 6.379, 11.825], [6.082, 8.732, 17.882], [9.313, 6.39, 18.949], [6.114, 0.712, 19.149], [1.106, 6.816, 13.457]]}, "structure_after_r2SCAN": {"cell_angstrom": [10.5, 10.5, 29.0], "elements": "O Si Si O Si Si O O O O O O O O Si Si O Si O O Si O Si O O O O O O O O O Si Si Si Si O Si O O O O O O O O O Si Si Si O O Si O Si Si Si O O Si O Si O O O O O O O O Si O O O O Hf O Hf Hf O O Hf O O Hf O O O O O O O O O Hf O O O O Hf Hf O Hf Hf Hf O O Hf O Hf O O Hf Hf Hf O Hf O Hf Hf O Hf O O O O O O O O O O O O Hf O O Hf O O Hf Hf O O O Gd O O O Gd O Gd O O O Ra Gd O Gd O O Ra Gd", "tags": "0011110101001001111010101000011110000011100111111000010001011110000010012121122121112112222211121212122112222122222112121111111221211112222112121111111111111111111", "positions_angstrom": [[3.792, 8.636, 7.572], [7.759, 6.128, 5.839], [9.672, 1.172, 9.359], [6.218, 0.187, 9.999], [10.43, 8.78, 8.802], [2.082, 9.322, 11.005], [2.529, 9.743, 5.643], [4.176, 4.966, 9.745], [0.84, 8.974, 7.446], [9.578, 7.417, 8.795], [9.82, 1.981, 7.974], [0.315, 0.647, 5.954], [0.927, 8.714, 10.051], [5.934, 2.507, 5.548], [5.158, 8.145, 8.313], [8.395, 2.09, 11.868], [10.289, 5.755, 12.08], [3.187, 1.081, 9.037], [7.698, 6.087, 11.628], [5.305, 6.587, 7.931], [4.618, 10.222, 13.652], [7.894, 6.068, 7.45], [7.346, 7.428, 12.492], [7.062, 10.428, 5.503], [8.716, 3.688, 12.02], [6.581, 5.103, 5.391], [7.075, 1.338, 7.701], [5.059, 8.904, 5.266], [7.426, 7.683, 5.43], [5.162, 8.284, 9.933], [2.632, 7.992, 11.765], [5.941, 2.827, 9.83], [8.998, 5.144, 11.358], [0.003, 4.905, 5.978], [1.467, 10.311, 6.728], [2.9, 5.617, 5.772], [6.392, 8.9, 7.571], [5.436, 4.038, 5.856], [4.689, 3.98, 11.866], [7.238, 8.722, 11.472], [8.411, 1.72, 10.248], [0.161, 3.307, 5.825], [8.515, 2.015, 5.652], [8.463, 7.67, 13.619], [1.386, 10.286, 12.125], [0.498, 1.399, 10.281], [3.268, 2.45, 10.007], [0.666, 1.248, 11.929], [6.085, 1.435, 8.976], [7.073, 1.446, 6.082], [10.377, 5.223, 7.577], [4.625, 1.343, 8.28], [3.629, 8.592, 5.936], [8.997, 4.979, 9.741], [6.535, 8.962, 5.932], [9.963, 1.967, 6.354], [4.356, 5.309, 8.196], [2.828, 3.132, 17.922], [9.2, 5.596, 5.257], [4.538, 3.433, 10.382], [3.045, 10.288, 10.04], [5.897, 9.428, 10.925], [9.482, 10.096, 8.98], [1.372, 5.433, 5.304], [4.016, 4.548, 5.185], [2.956, 5.472, 7.397], [5.168, 4.098, 7.471], [2.117, 0.875, 7.801], [1.47, 2.415, 12.626], [3.246, 7.139, 5.364], [9.157, 5.873, 8.43], [9.63, 1.224, 12.49], [4.585, 7.081, 23.579], [6.837, 6.13, 18.739], [1.088, 9.895, 23.534], [9.969, 9.957, 19.466], [4.478, 5.224, 17.75], [1.087, 3.275, 22.044], [4.588, 8.527, 22.057], [4.882, 1.485, 16.229], [6.339, 4.69, 21.562], [3.062, 5.039, 19.325], [8.001, 2.202, 15.512], [2.115, 9.2, 17.307], [4.586, 3.274, 22.046], [9.885, 3.568, 17.356], [2.942, 7.139, 18.578], [6.339, 9.94, 21.572], [1.086, 4.641, 23.519], [8.085, 9.894, 23.533], [8.089, 4.642, 23.519], [2.837, 4.689, 21.563], [4.703, 5.921, 20.09], [9.831, 8.766, 17.91], [2.659, 1.936, 19.523], [8.084, 1.837, 23.575], [5.675, 3.679, 14.906], [8.084, 7.082, 23.578], [9.084, 0.898, 18.385], [6.336, 5.937, 23.149], [1.31, 3.948, 16.554], [4.585, 1.835, 23.577], [1.087, 8.528, 22.059], [4.698, 3.46, 16.64], [9.532, 1.435, 16.524], [2.838, 2.16, 21.762], [9.837, 7.414, 21.767], [8.087, 8.528, 22.058], [9.836, 9.941, 21.577], [5.04, 7.197, 18.553], [6.336, 7.414, 21.766], [2.836, 9.941, 21.575], [9.836, 5.935, 23.149], [9.835, 0.693, 23.158], [2.836, 5.936, 23.149], [1.338, 5.168, 18.191], [8.222, 7.534, 18.305], [1.087, 1.837, 23.574], [9.904, 4.315, 19.257], [6.336, 0.689, 23.156], [6.224, 3.184, 17.926], [2.696, 9.268, 19.224], [0.806, 5.708, 15.514], [4.367, 3.287, 19.964], [3.67, 0.512, 18.599], [4.591, 8.702, 19.836], [1.261, 0.541, 19.463], [9.836, 2.162, 21.763], [4.591, 9.893, 23.531], [0.986, 8.528, 19.964], [4.588, 4.64, 23.519], [8.093, 3.651, 19.904], [3.43, 9.605, 14.525], [1.185, 3.391, 19.968], [6.298, 1.777, 14.57], [9.837, 4.689, 21.562], [6.335, 2.161, 21.763], [8.085, 3.276, 22.044], [2.837, 7.415, 21.767], [2.978, 3.736, 15.486], [6.2, 4.423, 19.448], [2.836, 0.692, 23.157], [8.217, 8.857, 19.917], [1.087, 7.081, 23.578], [7.067, 1.805, 12.692], [3.241, 3.315, 13.377], [9.309, 10.245, 15.638], [6.088, 10.159, 14.432], [4.849, 9.676, 12.12], [2.847, 0.44, 16.203], [2.806, 5.56, 13.107], [0.836, 7.23, 17.43], [5.881, 7.118, 13.107], [0.98, 1.888, 16.08], [4.397, 1.351, 13.553], [8.279, 4.929, 14.99], [7.764, 8.846, 15.36], [8.573, 7.06, 16.401], [4.283, 6.396, 11.839], [6.423, 8.429, 17.549], [9.621, 6.186, 18.902], [6.358, 0.476, 18.967], [1.134, 6.755, 13.366]]}, "run_times": ["melt and quench of 2 cells with the learned potential PET-MAD, 64 runs (163 atoms): 2,218 to 5,334 s each on 4 vCPUs (AMD EPYC, Intel Xeon).", "r²SCAN relaxation in VASP, 128 runs (163 atoms): 1,166 to 4,806 s each on 16 vCPUs (AMD EPYC, Intel Xeon).", "HSE06 single point in VASP, 4 runs (163 atoms): 1,309 to 2,585 s each on 16 vCPUs (AMD EPYC, Intel Xeon)."]}